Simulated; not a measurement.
{"formula": "LaRh2", "space_group": "Fd-3m", "property": "relaxed structure and ground state", "method": {"name": "vdW-DF-cx", "program": "VASP 6.6.1", "in_general": "The crystal is relaxed with density functional theory in VASP, a plane-wave PAW code, using vdW-DF-cx, a nonlocal van der Waals functional, with spin. DFT starts from a learned potential's guess (PET-MAD or PET-OMat) where that lies near the starting structure, and from the starting structure too where the guess goes far. A few collinear magnetic orders are tried wherever a moment survives, and the relaxation keeps the starting symmetry unless such an order lowers it. All this is at 0 K, for perfectly ordered crystals, without zero-point energy, spin–orbit coupling or a Hubbard U. VASP gives the energies, forces and stresses, and our own optimiser moves the atoms and the cell, with the stress corrected for the finite cutoff."}, "values": {"volume_Å3_per_atom": 18.23, "density_g_per_cm3": 10.47, "formation_energy_eV_per_atom": -0.693, "band_gap_eV": 0.0, "magnetic_order": "none"}, "structure": {"origin_choice": 2, "cell": {"a": 7.591}, "sites": [["La", "8a", 0.125, 0.125, 0.125], ["Rh", "16d", 0.5, 0.5, 0.5]], "relaxed_in": "vdW-DF-cx", "starting_structure": "a measured one from the Crystallography Open Database", "before_relaxation": {"space_group": "Fd-3m", "origin_choice": 2, "cell": {"a": 7.628}, "sites": [["La", "8a", 0.125, 0.125, 0.125], ["Rh", "16d", 0.5, 0.5, 0.5]]}}, "measured": ["Measured at an unlisted temperature: a = 7.628 Å (Transactions of the Metallurgical Society of AIME 245, 1561, 1969; COD 1539384). The relaxed volume is 1.4% smaller."], "notes_on_the_results": {"notes": ["Relaxed LaRh₂: space group Fd-3m, 6 atoms in the primitive cell, 18.23 Å³ per atom, 10.47 g/cm³", "Neighbours: La has 12 Rh at 3.15 Å and 4 La at 3.29 Å. Rh has 6 Rh at 2.68 Å and 6 La at 3.15 Å [icosahedron].", "Formation energy: −0.693 eV per atom, from double hcp La (space group P6_3/mmc) and fcc Rh (space group Fm-3m).", "Magnetism: no moments. No lower state came from starting with parallel spins.", "Band gap (vdW-DF-cx): none, so it is a metal. The density of states at the Fermi level, averaged over about 0.1 eV, is 0.45 per eV per atom."]}, "run_times": {"this_calculation": ["The learned potential PET-MAD, first guess at the structure, which DFT may not use (6 atoms): 12 s on 4 vCPUs (AMD EPYC).", "VASP, vdW-DF-cx single point, 4 runs (6 atoms): from 41 s (4×4×4 k-mesh, spin-polarised, light settings) to 73 s (6×6×6 k-mesh, spin-polarised, light settings) on 16 vCPUs, summing to 3.6 min.", "The learned potential PET-OMat, finite-difference Hessian to precondition DFT's relaxation (6 atoms): 9 s on 4 vCPUs (AMD EPYC).", "VASP, vdW-DF-cx relaxation (6 atoms, 6×6×6 k-mesh, 4 steps): 2.5 min on 16 vCPUs (AMD EPYC).", "VASP, vdW-DF-cx single point with band energies (6 atoms, 432 k-points, bands at 45 k-points): 90 s on 16 vCPUs (AMD EPYC).", "Together these used 2.1 vCPU-hours."]}}